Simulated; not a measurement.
{"formula": "Y5Sc4Rh4", "space_group": "I4/m", "property": "optical response and colour of a metal", "method": {"name": "r²SCAN", "program": "dft", "known_error": "In our tests on 21 metals, its reflectance near 633 nm missed the measured one by 4 percentage points in the median, but by 19 to 28 in copper, TiN and AuAl₂, and in an earlier test by 38 in VN."}, "notes": ["The spectrum is that of independent particles, without local fields or spin–orbit coupling. The free electrons' damping isn't calculated, but taken as 0.1 eV. The transitions between bands are smeared by 0.1 eV, and their lifetimes, which would smooth peaks and dips, are left out.", "A reflectance is a flat surface's at normal incidence, and the colour is that of its mirror reflection in daylight. They and ε are means over polarisations. The film is free-standing and has that mean ε, and the sunlight is AM1.5G. The sphere is far smaller than the wavelength, and a value for a range is a mean over photon energy. The dip is the lowest clear local minimum from 390 to 750 nm, and its place is only rough.", "The lowest plasmon is taken as the first energy at which ε₁ rises through zero with an ε₂ under 2, or under 5 if that zero is sharp. The strongest peak of energy loss can lie far higher. Over 8 eV ε₁ often grazes zero, so the plasmon can be many eV wide, and another zero could have counted. Its energy hasn't been tested against measurement."], "structure": {"cell": {"a": 11.964, "c": 4.15}, "sites": [["Y", "2a", 0, 0, 0], ["Y", "8h", 0.3101, 0.3698, 0], ["Sc", "8h", 0.1079, 0.5932, 0], ["Rh", "8h", 0.0756, 0.2576, 0]], "relaxed_in": "r²SCAN", "starting_structure": "a calculated one from the Alexandria database"}, "values": {"unscreened_plasma_energy_of_free_electrons_eV": 1.88, "least_unscreened_plasma_energy_over_polarisations_eV": 1.65, "polarisation_of_plasmon_and_onset": "along c", "lowest_plasmon_eV": 12.41, "interband_onset_eV": null, "reflectance_percent": {"450 nm": 50, "550 nm": 45, "633 nm": 50, "650 nm": 51}, "permittivity_at_633_nm": {"ε1": -0.12, "ε2": 16}, "dip_in_reflectance": {"wavelength_nm": 570, "reflectance_percent": 45}, "interband_ε2": {"0.5 eV": 69, "0.75 eV": 44, "1 eV": 32, "1.25 eV": 29, "1.5 eV": 22, "2 eV": 15, "3 eV": 15, "5 eV": 6.1}, "plasmonic_quality_−ε1/ε2_at_633_nm": 0.01, "colour_CIELAB": {"L*": 74, "a*": 3, "b*": -3, "C*": 4}, "sunlight_absorbed_by_an_opaque_piece_percent": 45, "daylight_through_a_10_nm_film_percent": 29, "width_of_hyperbolic_range_eV": 0.0, "absorption_of_a_small_sphere_in_water_um2_per_um3": {"400 to 700 nm": 15, "700 to 1350 nm": 5.8}, "mean_interband_ε2_from_800_to_2500_nm": 37}, "ground_state": {"method": "r²SCAN", "program": "dft", "energy_above_hull_meV_per_atom": 54, "magnetic_order": "none"}, "notes_on_the_results": {"notes": ["The free electrons' plasma energy is 1.88 eV (1.6 across c and 2.3 along c). The plasmon is given for light polarised along c, where the crystal conducts best. That polarisation's ε₁ first rises through zero at 0.66 eV, but with an ε₂ of 47 that is too damped to count as a plasmon. The lowest zero that is sharp, or has little loss, is the plasmon at 12.41 eV.", "For light polarised along c, the ε₂ of the transitions between bands is already over 1 at 0.3 eV, the lowest energy that is looked at, so no onset is given. A clear window, in which it stays under 1 just above the plasmon, is looked for only where the plasmon lies under 5 eV.", "At 633 nm, by axis, ε is 0.29 + 16i across c and −0.92 + 15i along c.", "The absorption of a small sphere of it in water has no strong, clear peak between 0.5 and 5 eV, but rises to 88 μm² per μm³ by 5 eV. The sphere's plasmon needs ε₁ near −3.5 and a small ε₂.", "From 0.32 eV to 0.55 eV, ε₁ is negative for one polarisation and positive for another, and that is the widest of several such stretches. But to count as hyperbolic it has to be larger in size than ε₂ in both, and no such range is 0.05 eV wide. Within that stretch it comes nearest at 0.41 eV, where ε is 9.7 + 82i across c and −13 + 74i along c."]}, "run_times": {"this_property": ["r²SCAN single point with independent-particle optics (13 atoms, 192 k-points, 234 bands, k·p interpolation between the k-points): 2.2 min on 4 vCPUs (AMD EPYC)."]}}